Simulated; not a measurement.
{"series": "Ions by the loss of X from Nb(O)X2, in the gas", "what_changes": "the ligand X", "about": "These values are gathered from the members' own records, and the series may have further members that aren't given here. A pair of members is compared in the methods that have both. The methods disagree on it if two put it in opposite orders, each by more than any stated margin, and it's otherwise too close to tell if one is within that margin. Signs are counted likewise. A percentage is null where the mean size is within the margin. Agreement between methods doesn't show that they're right.", "quantities": [{"quantity": "the threshold at 0 K of dissociative attachment, with the electron on what is lost, in eV", "methods_and_checks": ["A threshold is the least energy that an electron has to bring for the parts at rest, with no barrier or resonance calculated, and a negative one means that the step gives out energy. Single points in PySCF, in a triple-zeta basis with diffuse functions (quadruple zeta for CCSD(T)), on ωB97X-D3(BJ) structures, with a shared spin–orbit shift and, unless the value is vertical, zero-point energy. A member may never have been made. Each ion has the lowest form that any start reached. Other isomers weren't searched for, and may lie lower. Thresholds of attachment aren't checked against measurements."], "members": [{"member": "e⁻ + Nb(O)H2 → Nb(O)H + H⁻ (X = H)", "ωB97M-V": 2.15, "PBE0-D3(BJ)": 2.18, "r²SCAN-D4": 2.18, "B2GP-PLYP-D3(BJ)": 2.33, "CCSD(T)": 2.2}, {"member": "e⁻ + Nb(O)Me2 → Nb(O)Me + CH3⁻ (X = Me)", "ωB97M-V": 2.95, "PBE0-D3(BJ)": 2.98, "r²SCAN-D4": 2.98, "B2GP-PLYP-D3(BJ)": 3.02, "CCSD(T)": 2.95}, {"member": "e⁻ + NbOF2 → NbOF + F⁻ (X = F)", "ωB97M-V": 3.02, "PBE0-D3(BJ)": 3.0, "r²SCAN-D4": 3.11, "B2GP-PLYP-D3(BJ)": 3.03, "CCSD(T)": 3.09}, {"member": "e⁻ + NbOCl2 → NbOCl + Cl⁻ (X = Cl)", "ωB97M-V": 1.23, "PBE0-D3(BJ)": 1.26, "r²SCAN-D4": 1.33, "B2GP-PLYP-D3(BJ)": 1.39, "CCSD(T)": 1.38}, {"member": "e⁻ + NbOBr2 → NbOBr + Br⁻ (X = Br)", "ωB97M-V": 0.82, "PBE0-D3(BJ)": 0.87, "r²SCAN-D4": 0.94, "B2GP-PLYP-D3(BJ)": 1.05, "CCSD(T)": 0.97}, {"member": "e⁻ + NbO(NH2)2 → NbO(NH2) + NH2⁻ (X = NH2, amido)", "ωB97M-V": 3.86, "PBE0-D3(BJ)": 3.88, "r²SCAN-D4": 3.87, "B2GP-PLYP-D3(BJ)": 3.91, "CCSD(T)": 3.89}, {"member": "e⁻ + NbO(OH)2 → NbO(OH) + OH⁻ (X = OH, hydroxo)", "ωB97M-V": 3.63, "PBE0-D3(BJ)": 3.62, "r²SCAN-D4": 3.65, "B2GP-PLYP-D3(BJ)": 3.64, "CCSD(T)": 3.65}, {"member": "e⁻ + NbO(OMe)2 → NbO(OMe) + OCH3⁻ (X = OMe, methoxo)", "ωB97M-V": 3.38, "PBE0-D3(BJ)": 3.32, "r²SCAN-D4": 3.33, "B2GP-PLYP-D3(BJ)": 3.49, "CCSD(T)": 3.49}], "agreement": {"margin": 0.05, "all methods": {"on_each_member's_sign": {"agree": 8, "disagree": 0}, "on_each_pair's_order": {"agree": 27, "disagree": 0, "too_close_to_tell": 1}}, "PBE0-D3(BJ) against ωB97M-V": {"on_each_member's_sign": {"agree": 8, "disagree": 0}, "on_each_pair's_order": {"agree": 27, "disagree": 0, "too_close_to_tell": 1}, "mean_difference": 0.00875, "mean_absolute_difference_as_percent_of_the_mean_size": 1.2, "mean_absolute_difference_in_changes_between_members_as_percent_of_their_mean_size": 3.1}, "r²SCAN-D4 against ωB97M-V": {"on_each_member's_sign": {"agree": 8, "disagree": 0}, "on_each_pair's_order": {"agree": 28, "disagree": 0}, "mean_difference": 0.0438, "mean_absolute_difference_as_percent_of_the_mean_size": 2.1, "mean_absolute_difference_in_changes_between_members_as_percent_of_their_mean_size": 5.0}, "B2GP-PLYP-D3(BJ) against ωB97M-V": {"on_each_member's_sign": {"agree": 8, "disagree": 0}, "on_each_pair's_order": {"agree": 27, "disagree": 0, "too_close_to_tell": 1}, "mean_difference": 0.103, "mean_absolute_difference_as_percent_of_the_mean_size": 3.9, "mean_absolute_difference_in_changes_between_members_as_percent_of_their_mean_size": 7.5}, "CCSD(T) against ωB97M-V": {"on_each_member's_sign": {"agree": 8, "disagree": 0}, "on_each_pair's_order": {"agree": 28, "disagree": 0}, "mean_difference": 0.0725, "mean_absolute_difference_as_percent_of_the_mean_size": 2.8, "mean_absolute_difference_in_changes_between_members_as_percent_of_their_mean_size": 5.3}}}, {"quantity": "the threshold at 0 K of dissociative ionisation, in eV", "methods_and_checks": ["A threshold is the least energy that an electron has to bring for the parts at rest, with no barrier or resonance calculated, and a negative one means that the step gives out energy. Single points in PySCF, in a triple-zeta basis with diffuse functions (quadruple zeta for CCSD(T)), on ωB97X-D3(BJ) structures, with a shared spin–orbit shift and, unless the value is vertical, zero-point energy. A member may never have been made. Each ion has the lowest form that any start reached. Other isomers weren't searched for, and may lie lower. The check that follows covers only the members that are marked as within it. On 16 measured thresholds of dissociative ionisation (of halomethanes, three hydrides and three carbonyls), ωB97M-V is off by a mean of 0.25 eV (2.1%), which passes the limit of 3% that was set beforehand, as do its trends."], "members": [{"member": "e⁻ + Nb(O)H2 → Nb(O)H⁺ + H + 2 e⁻ (X = H)", "ωB97M-V": 10.45, "PBE0-D3(BJ)": 10.42, "r²SCAN-D4": 10.54, "B2GP-PLYP-D3(BJ)": 10.36, "CCSD(T)": 10.47}, {"member": "e⁻ + Nb(O)Me2 → Nb(O)Me⁺ + CH3 + 2 e⁻ (X = Me)", "ωB97M-V": 10.24, "PBE0-D3(BJ)": 10.24, "r²SCAN-D4": 10.22, "B2GP-PLYP-D3(BJ)": 10.21, "CCSD(T)": 10.31}, {"member": "e⁻ + NbOF2 → NbOF⁺ + F + 2 e⁻ (X = F)", "ωB97M-V": 14.28, "PBE0-D3(BJ)": 14.26, "r²SCAN-D4": 14.48, "B2GP-PLYP-D3(BJ)": 14.31, "CCSD(T)": 14.41}, {"member": "e⁻ + NbOCl2 → NbOCl⁺ + Cl + 2 e⁻ (X = Cl)", "ωB97M-V": 12.71, "PBE0-D3(BJ)": 12.71, "r²SCAN-D4": 12.79, "B2GP-PLYP-D3(BJ)": 12.69, "CCSD(T)": 12.74}, {"member": "e⁻ + NbOBr2 → NbOBr⁺ + Br + 2 e⁻ (X = Br)", "ωB97M-V": 11.89, "PBE0-D3(BJ)": 11.97, "r²SCAN-D4": 12.06, "B2GP-PLYP-D3(BJ)": 11.97, "CCSD(T)": 11.99}, {"member": "e⁻ + NbO(NH2)2 → NbO(NH2)⁺ + NH2 + 2 e⁻ (X = NH2, amido)", "ωB97M-V": 11.37, "PBE0-D3(BJ)": 11.29, "r²SCAN-D4": 11.25, "B2GP-PLYP-D3(BJ)": 11.29, "CCSD(T)": 11.38}, {"member": "e⁻ + NbO(OH)2 → NbO(OH)⁺ + OH + 2 e⁻ (X = OH, hydroxo)", "ωB97M-V": 12.63, "PBE0-D3(BJ)": 12.54, "r²SCAN-D4": 12.59, "B2GP-PLYP-D3(BJ)": 12.59, "CCSD(T)": 12.69}, {"member": "e⁻ + NbO(OMe)2 → NbO(OMe)⁺ + OCH3 + 2 e⁻ (X = OMe, methoxo)", "ωB97M-V": 11.82, "PBE0-D3(BJ)": 11.68, "r²SCAN-D4": 11.65, "B2GP-PLYP-D3(BJ)": 11.81, "CCSD(T)": 11.91}], "agreement": {"margin": 0.05, "all methods": {"on_each_member's_sign": {"agree": 8, "disagree": 0}, "on_each_pair's_order": {"agree": 27, "disagree": 0, "too_close_to_tell": 1}}, "PBE0-D3(BJ) against ωB97M-V": {"on_each_member's_sign": {"agree": 8, "disagree": 0}, "on_each_pair's_order": {"agree": 28, "disagree": 0}, "mean_difference": -0.035, "mean_absolute_difference_as_percent_of_the_mean_size": 0.5, "mean_absolute_difference_in_changes_between_members_as_percent_of_their_mean_size": 5.2}, "r²SCAN-D4 against ωB97M-V": {"on_each_member's_sign": {"agree": 8, "disagree": 0}, "on_each_pair's_order": {"agree": 28, "disagree": 0}, "mean_difference": 0.0237, "mean_absolute_difference_as_percent_of_the_mean_size": 0.9, "mean_absolute_difference_in_changes_between_members_as_percent_of_their_mean_size": 10.4}, "B2GP-PLYP-D3(BJ) against ωB97M-V": {"on_each_member's_sign": {"agree": 8, "disagree": 0}, "on_each_pair's_order": {"agree": 28, "disagree": 0}, "mean_difference": -0.02, "mean_absolute_difference_as_percent_of_the_mean_size": 0.4, "mean_absolute_difference_in_changes_between_members_as_percent_of_their_mean_size": 4.2}, "CCSD(T) against ωB97M-V": {"on_each_member's_sign": {"agree": 8, "disagree": 0}, "on_each_pair's_order": {"agree": 27, "disagree": 0, "too_close_to_tell": 1}, "mean_difference": 0.0638, "mean_absolute_difference_as_percent_of_the_mean_size": 0.5, "mean_absolute_difference_in_changes_between_members_as_percent_of_their_mean_size": 3.3}}}, {"quantity": "the threshold at 0 K of dissociative attachment, with the electron on what remains, in eV", "methods_and_checks": ["A threshold is the least energy that an electron has to bring for the parts at rest, with no barrier or resonance calculated, and a negative one means that the step gives out energy. Single points in PySCF, in a triple-zeta basis with diffuse functions (quadruple zeta for CCSD(T)), on ωB97X-D3(BJ) structures, with a shared spin–orbit shift and, unless the value is vertical, zero-point energy. A member may never have been made. Each ion has the lowest form that any start reached. Other isomers weren't searched for, and may lie lower. Thresholds of attachment aren't checked against measurements."], "members": [{"member": "e⁻ + Nb(O)H2 → Nb(O)H⁻ + H (X = H)", "note": "The doublet of Nb(O)H⁻ lies too close to its quartet to be sure of its spin.", "ωB97M-V": 1.84, "PBE0-D3(BJ)": 1.66, "r²SCAN-D4": 1.77, "B2GP-PLYP-D3(BJ)": 1.88, "CCSD(T)": 1.82}, {"member": "e⁻ + Nb(O)Me2 → Nb(O)Me⁻ + CH3 (X = Me)", "note": "The doublet of Nb(O)Me⁻ lies too close to its quartet to be sure of its spin.", "ωB97M-V": 2.01, "PBE0-D3(BJ)": 1.92, "r²SCAN-D4": 1.89, "B2GP-PLYP-D3(BJ)": 2.08, "CCSD(T)": 1.97}, {"member": "e⁻ + NbOF2 → NbOF⁻ + F (X = F)", "note": "The doublet of NbOF⁻ lies too close to its quartet to be sure of its spin.", "ωB97M-V": 4.96, "PBE0-D3(BJ)": 4.78, "r²SCAN-D4": 5.01, "B2GP-PLYP-D3(BJ)": 5.05, "CCSD(T)": 4.97}, {"member": "e⁻ + NbOCl2 → NbOCl⁻ + Cl (X = Cl)", "ωB97M-V": 3.18, "PBE0-D3(BJ)": 3.11, "r²SCAN-D4": 3.25, "B2GP-PLYP-D3(BJ)": 3.32, "CCSD(T)": 3.19}, {"member": "e⁻ + NbOBr2 → NbOBr⁻ + Br (X = Br)", "ωB97M-V": 2.37, "PBE0-D3(BJ)": 2.4, "r²SCAN-D4": 2.56, "B2GP-PLYP-D3(BJ)": 2.64, "CCSD(T)": 2.45}, {"member": "e⁻ + NbO(NH2)2 → NbO(NH2)⁻ + NH2 (X = NH2, amido)", "note": "The doublet of NbO(NH2)⁻ lies too close to its quartet to be sure of its spin.", "ωB97M-V": 3.55, "PBE0-D3(BJ)": 3.42, "r²SCAN-D4": 3.43, "B2GP-PLYP-D3(BJ)": 3.66, "CCSD(T)": 3.57}, {"member": "e⁻ + NbO(OH)2 → NbO(OH)⁻ + OH (X = OH, hydroxo)", "note": "The doublet of NbO(OH)⁻ lies too close to its quartet to be sure of its spin.", "ωB97M-V": 4.27, "PBE0-D3(BJ)": 4.1, "r²SCAN-D4": 4.21, "B2GP-PLYP-D3(BJ)": 4.39, "CCSD(T)": 4.3}, {"member": "e⁻ + NbO(OMe)2 → NbO(OMe)⁻ + OCH3 (X = OMe, methoxo)", "note": "The doublet of NbO(OMe)⁻ lies too close to its quartet to be sure of its spin.", "ωB97M-V": 3.79, "PBE0-D3(BJ)": 3.61, "r²SCAN-D4": 3.68, "B2GP-PLYP-D3(BJ)": 4.04, "CCSD(T)": 3.95}], "agreement": {"margin": 0.05, "all methods": {"on_each_member's_sign": {"agree": 8, "disagree": 0}, "on_each_pair's_order": {"agree": 28, "disagree": 0}}, "PBE0-D3(BJ) against ωB97M-V": {"on_each_member's_sign": {"agree": 8, "disagree": 0}, "on_each_pair's_order": {"agree": 28, "disagree": 0}, "mean_difference": -0.121, "mean_absolute_difference_as_percent_of_the_mean_size": 4.0, "mean_absolute_difference_in_changes_between_members_as_percent_of_their_mean_size": 6.2}, "r²SCAN-D4 against ωB97M-V": {"on_each_member's_sign": {"agree": 8, "disagree": 0}, "on_each_pair's_order": {"agree": 28, "disagree": 0}, "mean_difference": -0.0212, "mean_absolute_difference_as_percent_of_the_mean_size": 3.0, "mean_absolute_difference_in_changes_between_members_as_percent_of_their_mean_size": 9.6}, "B2GP-PLYP-D3(BJ) against ωB97M-V": {"on_each_member's_sign": {"agree": 8, "disagree": 0}, "on_each_pair's_order": {"agree": 28, "disagree": 0}, "mean_difference": 0.136, "mean_absolute_difference_as_percent_of_the_mean_size": 4.2, "mean_absolute_difference_in_changes_between_members_as_percent_of_their_mean_size": 7.1}, "CCSD(T) against ωB97M-V": {"on_each_member's_sign": {"agree": 8, "disagree": 0}, "on_each_pair's_order": {"agree": 28, "disagree": 0}, "mean_difference": 0.0313, "mean_absolute_difference_as_percent_of_the_mean_size": 1.4, "mean_absolute_difference_in_changes_between_members_as_percent_of_their_mean_size": 5.2}}}]}